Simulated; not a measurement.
{"formula": "Be2C", "space_group": "Fm-3m", "property": "point defect", "of": {"defect": "Ga on Be's site"}, "method": {"name": "HSE06 supercell at one k-point, with the atoms held where r²SCAN left them after a search in PBEsol, and corrected for its size", "program": "VASP 6.6.1, with our DFT code for the band gap and the permittivities, and pydefect 0.10.1 for the correction"}, "notes": ["Charges from +1 to −1 were calculated, in a supercell of 108 atoms whose images lie 9.7 Å apart. There, at one mean-value k-point, away from Γ, VASP relaxed ten defect structures with PBEsol, and then, with r²SCAN, the best at each charge that the defect held. A relaxation stops, often at its first step in the second functional, once it is predicted to gain under 4 meV more in the first or 8 meV in the second, and that gain is counted. One that runs out of steps may have up to 50 meV left. The size correction (after Kumagai and Oba) uses a static permittivity of 14.5.", "Only the nearest neighbours are listed, so longer bonds may be left out.", "A shallow level's depth isn't the hybrid's own, since the model takes its mass and permittivity from the study in r²SCAN.", "The remaining notes are on the crystal's structure and ground state.", "The gap in r²SCAN is typically 20 to 30% too narrow, by our tests."], "caution": "Some of these results are doubtful; see the notes after them.", "structure": {"cell": {"a": 4.321}, "sites": [["Be", "8c", 0.25, 0.25, 0.25], ["C", "4a", 0, 0, 0]], "relaxed_in": "r²SCAN", "starting_structure": "a measured one from the Crystallography Open Database"}, "values": {"host_band_gap_eV": 1.91, "stable_charges": [1, 0], "transition_levels": [{"charges": "+1/0", "above_valence_band_eV": 1.89, "below_conduction_band_eV": 0.02, "kind": "shallow donor"}]}, "ground_state": {"method": "r²SCAN", "program": "our DFT code", "energy_above_hull_meV_per_atom": 0, "magnetic_order": "none"}, "notes_on_the_results": {"notes": ["VASP then ran HSE06 on two of the defect's structures and on the perfect cell, with the atoms held. Those are the states that were stable in r²SCAN or might become so, and the hybrid hasn't tested any other charge. The valence-band top is the perfect cell's highest level, moved by r²SCAN's step from its k-point to the true top, and the gap of 1.9 eV is HSE06's by our DFT code.", "As the Fermi level rises through the gap, the defect's charge goes from +1 to 0. (+1/0) is shallow: no deeper state of its electron was found, and a hydrogen-like model with a calculated band mass of 0.29 free-electron masses binds it by roughly 0.019 eV. No negative state was found to be stable in the gap.", "Counting from the valence-band top, the study from r²SCAN's energies, in the same gap, has (+1/0) shallow, about 0.019 eV from the conduction-band bottom by a hydrogen-like model.", "At a charge of +1, it has 4 C at 1.96 Å and 6 Be at 2.27 Å, where Be had 4 C at 1.87 Å and 6 Be at 2.16 Å.", "In HSE06 some of the charge is in a band at a charge of 0, so that state is left out.", "At a charge of −1 the extra electrons spread widely from each of the search's usual starting structures that settled in PBEsol, whose conduction band lies too low. So four distorted starting structures were relaxed again at a k-point where that band lies 0.92 eV higher. None gave a settled structure with those electrons localised in the gap. A DX centre isn't ruled out.", "These further numbers aren't settled. A state at a charge of 0 isn't counted, since some of the charge is in a band. If it is counted, then by HSE06's own states, at +1 and 0, (+1/0) lies 0.41 eV inside the conduction band. The energy of so spread an electron depends on the cell. At its one k-point, the perfect crystal's lowest empty level lies 0.78 eV above the conduction-band bottom, and the electron gains up to 0.18 eV by exchange with itself."], "on_the_method": {"known_error": "Twenty donors' levels were 0.13 eV from measured ones on average, but the eight deeper than 0.1 eV were 0.3 off and the worst 1.2."}}, "run_times": {"this_property": ["Our DFT code, r²SCAN single point (3 atoms, 432 k-points): 4 s on 4 vCPUs (AMD EPYC).", "Our DFT code, HSE06 single point with band energies (3 atoms, 432 k-points, bands at 1 k-point): 5 s on 16 vCPUs (AMD EPYC).", "Our DFT code, r²SCAN single point with band energies (3 atoms, 10×10×10 k-mesh, bands at 4 k-points): 4 s on 4 vCPUs (AMD EPYC).", "Our DFT code, r²SCAN DFPT Γ-point phonons, permittivity and Born charges with their ground state (3 atoms, 432 k-points, further k-points of its own for the field's response): 6 s on 4 vCPUs (AMD EPYC).", "pydefect, finite-size charge corrections, 10 runs: 2 to 3 s each on 4 vCPUs, summing to 21 s.", "Its runs, timed or not, include those on the perfect crystal, and the semilocal search for the defect's structures."]}}